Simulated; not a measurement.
{"formula": "AgZn2Ga8", "space_group": "C2/m", "property": "Bader charges", "method": {"name": "r²SCAN, with Bader's analysis of the density", "program": "our DFT code", "known_error": "In our tests on over 100 crystals, our DFT code's and VASP's mean charges of an element differed by 0.01 e in the median, and by about 0.3 e at most, in perchlorates, where our DFT code's match a calculation with all the electrons."}, "notes": ["Sites are numbered by element in the order of the structure's list, and are given only where an element's atoms differ by 0.05 e or more.", "A Bader charge is not an oxidation state: in a salt it's usually smaller, and in an alloy it also counts how the atoms share the space.", "Our own script averages the atoms' charges, and gives any maximum of the density on a bond between two like atoms of a non-metal or metalloid to those atoms.", "Electrons between the atoms, as in an electride, count as an atom's unless the density has a maximum there."], "values": {"mean_charges_e": {"Ag": -0.41, "Zn": 0.14, "Ga": 0.02}, "charges_of_unlike_sites_e": {"Ga1": 0.02, "Ga2": 0.07, "Ga3": -0.01}, "mean_basin_volumes_Å3": {"Ag": 18.8, "Zn": 16.2, "Ga": 19.2}}, "structure": {"cell": {"a": 10.75, "b": 8.263, "c": 4.701, "beta": 101.32}, "sites": [["Ag", "2a", 0, 0, 0], ["Zn", "4i", 0.1274, 0, 0.5646], ["Ga", "4i", 0.2501, 0, 0.1431], ["Ga", "4i", 0.3734, 0, 0.7066], ["Ga", "8j", 0.0662, 0.2882, 0.7776]], "relaxed_in": "r²SCAN", "starting_structure": "a calculated one from the Alexandria database"}, "ground_state": {"method": "r²SCAN", "program": "our DFT code", "energy_above_hull_meV_per_atom": 109, "magnetic_order": "none"}, "run_times": {"this_property": ["Our DFT code, r²SCAN single point with Bader charges (11 atoms, 432 k-points): 20 s on 16 vCPUs (Intel Xeon)."]}}